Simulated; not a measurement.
{"formula": "MnSiON", "space_group": "Pca2_1", "property": "phonon spectrum", "method": {"name": "harmonic phonons by finite displacements in r²SCAN", "program": "Our DFT code for the forces and phonopy 4.13 for the interpolation, with our own scripts for the force constants and sums", "known_error": "In our tests of r²SCAN, 11 of 136 crystals with a measured structure had an imaginary mode, and in 7 crystals whose lowest mode was at 20i to 73i cm⁻¹, VASP's lay within 9 cm⁻¹ of it."}, "notes": ["The force constants are from frozen waves at 8 distinct wavevectors, on a superlattice that is at least 8 Å across.", "The electrons are smeared by 0.15 eV, which weakens any anomaly that comes from the Fermi surface.", "The zone's boundary is listed only where a wave doubles the cell.", "The k-points can move a metal's low modes far: in our tests a denser mesh raised one by half in one metal, and made a large imaginary one real in another.", "The dispersion's lines are in the reciprocal axes of the conventional cell, and run from Γ up to the wave that doubles the primitive cell. A point with * is interpolated, which is least sure for the lowest branches, and can make a real mode imaginary. On a superlattice under 10 Å across, a low mode with * can be off by half or more, as one was in our test of HfVGe.", "A negative frequency is an imaginary one.", "Wavevectors q are in the reciprocal axes of the conventional cell.", "The remaining notes are on the crystal's structure and ground state.", "r²SCAN can give a metal moments that are too large, or that the real one lacks, and can choose the wrong order."], "caution": "Some of these results are doubtful; see the notes after them.", "structure": {"cell": {"a": 6.37, "b": 6.754, "c": 4.165}, "sites": [["Mn", "4a", 0.109, 0.1138, 0], ["Si", "4a", 0.0922, 0.6476, 0.0721], ["O", "4a", 0.0731, 0.4306, 0.876], ["N", "4a", 0.0645, 0.1445, 0.4826]], "relaxed_in": "r²SCAN", "starting_structure": "a calculated one from the Open Quantum Materials Database"}, "values": {"has_imaginary_modes": true, "most_imaginary_frequency_cm-1": -167, "most_imaginary_at": "Γ", "highest_frequency_cm-1": 890, "optical_frequencies_at_gamma_cm-1": [-167, 97, 118, 151, 157, 173, 174, 180, 199, 206, 207, 214, 228, 229, 248, 271, 285, 309, 314, 350, 357, 387, 397, 400, 417, 454, 469, 475, 480, 484, 494, 495, 510, 512, 530, 579, 604, 677, 687, 734, 744, 812, 814, 825, 859], "frequencies_at_zone_boundary_cm-1": {"q = (0, 1/2, 0)": [-160, 73, 87, 114, 115, 144, 148, 154, 157, 162, 192, 193, 200, 200, 206, 222, 237, 242, 251, 253, 322, 322, 338, 339, 401, 402, 404, 411, 439, 445, 481, 486, 492, 508, 510, 520, 525, 535, 577, 613, 690, 703, 714, 719, 818, 825, 825, 890], "q = (1/2, 0, 0)": [-95, -95, 74, 74, 108, 108, 139, 139, 166, 166, 187, 187, 207, 207, 211, 211, 235, 235, 273, 273, 321, 321, 341, 341, 393, 393, 412, 412, 455, 455, 478, 478, 489, 489, 513, 513, 517, 517, 596, 596, 682, 682, 742, 742, 813, 813, 839, 839], "q = (1/2, 1/2, 0)": [-78, -78, 80, 80, 121, 121, 149, 149, 162, 162, 190, 190, 195, 195, 226, 226, 240, 240, 243, 243, 326, 326, 330, 330, 393, 393, 412, 412, 433, 433, 487, 487, 500, 500, 513, 513, 520, 520, 599, 599, 698, 698, 719, 719, 818, 818, 839, 839], "q = (0, 0, 1/2)": [-33, -33, 61, 61, 142, 142, 146, 146, 168, 168, 182, 182, 213, 213, 218, 218, 237, 237, 256, 256, 315, 315, 338, 338, 353, 353, 367, 367, 405, 405, 414, 414, 476, 476, 499, 499, 561, 561, 567, 567, 701, 701, 702, 702, 819, 819, 825, 825], "q = (0, 1/2, 1/2)": [-17, -17, 68, 68, 151, 151, 154, 154, 172, 172, 180, 180, 197, 197, 223, 223, 245, 245, 263, 263, 322, 322, 328, 328, 354, 354, 364, 364, 402, 402, 411, 411, 486, 486, 488, 488, 561, 561, 571, 571, 696, 696, 708, 708, 818, 818, 825, 825], "q = (1/2, 1/2, 1/2)": [15, 15, 15, 15, 152, 152, 152, 152, 179, 179, 179, 179, 205, 205, 205, 205, 257, 257, 257, 257, 325, 325, 325, 325, 362, 362, 362, 362, 407, 407, 407, 407, 486, 486, 486, 486, 567, 567, 567, 567, 705, 705, 705, 705, 821, 821, 821, 821], "q = (1/2, 0, 1/2)": [50, 50, 50, 50, 140, 140, 140, 140, 174, 174, 174, 174, 210, 210, 210, 210, 250, 250, 250, 250, 328, 328, 328, 328, 362, 362, 362, 362, 410, 410, 410, 410, 487, 487, 487, 487, 566, 566, 566, 566, 704, 704, 704, 704, 822, 822, 822, 822]}, "dispersion_cm-1": {"(ζ, 0, 0)": {"ζ = 0": [-167, 0, 0, 0, 97, 118, 151, 157, 173, 174, 180, 199, 206, 207, 214, 228, 229, 248, 271, 285, 309, 314, 350, 357, 387, 397, 400, 417, 454, 469, 475, 480, 484, 494, 495, 510, 512, 530, 579, 604, 677, 687, 734, 744, 812, 814, 825, 859], "ζ = 1/4*": [-147, -40, 42, 69, 94, 114, 136, 157, 160, 170, 192, 198, 202, 209, 210, 220, 231, 242, 269, 281, 312, 327, 337, 352, 389, 396, 404, 417, 454, 461, 478, 479, 485, 495, 503, 510, 513, 526, 585, 603, 678, 686, 737, 744, 812, 814, 828, 853], "ζ = 1/2": [-95, -95, 74, 74, 108, 108, 139, 139, 166, 166, 187, 187, 207, 207, 211, 211, 235, 235, 273, 273, 321, 321, 341, 341, 393, 393, 412, 412, 455, 455, 478, 478, 489, 489, 513, 513, 517, 517, 596, 596, 682, 682, 742, 742, 813, 813, 839, 839]}, "(0, ζ, 0)": {"ζ = 0": [-167, 0, 0, 0, 97, 118, 151, 157, 173, 174, 180, 199, 206, 207, 214, 228, 229, 248, 271, 285, 309, 314, 350, 357, 387, 397, 400, 417, 454, 469, 475, 480, 484, 494, 495, 510, 512, 530, 579, 604, 677, 687, 734, 744, 812, 814, 825, 859], "ζ = 1/4*": [-163, 43, 63, 84, 102, 123, 148, 152, 164, 179, 180, 202, 202, 207, 216, 219, 232, 245, 267, 267, 315, 316, 345, 348, 390, 397, 404, 425, 441, 453, 477, 488, 491, 497, 502, 516, 519, 532, 578, 608, 685, 688, 727, 733, 815, 819, 825, 875], "ζ = 1/2": [-160, 73, 87, 114, 115, 144, 148, 154, 157, 162, 192, 193, 200, 200, 206, 222, 237, 242, 251, 253, 322, 322, 338, 339, 401, 402, 404, 411, 439, 445, 481, 486, 492, 508, 510, 520, 525, 535, 577, 613, 690, 703, 714, 719, 818, 825, 825, 890]}, "(0, 0, ζ)": {"ζ = 0": [-167, 0, 0, 0, 97, 118, 151, 157, 173, 174, 180, 199, 206, 207, 214, 228, 229, 248, 271, 285, 309, 314, 350, 357, 387, 397, 400, 417, 454, 469, 475, 480, 484, 494, 495, 510, 512, 530, 579, 604, 677, 687, 734, 744, 812, 814, 825, 859], "ζ = 1/4*": [-143, -50, 81, 86, 128, 135, 147, 147, 161, 168, 187, 191, 203, 205, 212, 223, 233, 244, 273, 294, 303, 324, 333, 343, 362, 376, 408, 409, 424, 430, 430, 444, 481, 486, 493, 514, 532, 533, 576, 594, 687, 690, 720, 728, 812, 813, 826, 848], "ζ = 1/2": [-33, -33, 61, 61, 142, 142, 146, 146, 168, 168, 182, 182, 213, 213, 218, 218, 237, 237, 256, 256, 315, 315, 338, 338, 353, 353, 367, 367, 405, 405, 414, 414, 476, 476, 499, 499, 561, 561, 567, 567, 701, 701, 702, 702, 819, 819, 825, 825]}}, "density_of_states": {"bin_width_cm-1": 50, "percent_of_modes": [1, 3, 8, 11, 11, 4, 8, 6, 8, 8, 6, 5, 1, 3, 5, 0, 8, 1], "percent_imaginary": 3.5}, "mean_frequency_cm-1": null, "zero_point_energy_meV_per_atom": null, "vibrational_entropy_J_per_K_mol_atoms": null, "isochoric_heat_capacity_J_per_K_mol_atoms": null}, "ground_state": {"method": "r²SCAN", "program": "our DFT code", "energy_above_hull_meV_per_atom": 548, "magnetic_order": "antiferromagnetic"}, "notes_on_the_results": {"notes": ["The imaginary modes weren't calculated again with more k-points, although too few can make one where the bands are steep.", "There are imaginary modes at 6 of the 8 wavevectors that were calculated. The lowest calculated mode is 167i cm⁻¹ at Γ. It has 61% of its kinetic energy on Si and 31% on O. So in r²SCAN the crystal would distort at 0 K, but that functional can invent such a mode in a magnetic metal. In our test it gave a stable ferromagnet (hcp Co) a mode of about 250i cm⁻¹ in two codes, where PBEsol has a real one at 266 cm⁻¹.", "The sums over the modes don't count as values, since they need every mode to be real. With every imaginary mode, which is 3.5% of all, taken as a real one of the same size, the sums over the zone give a mean frequency of 383 cm⁻¹, a zero-point energy of 71.1 meV per atom, and at 298 K an entropy of 18.9 and a heat capacity of 18.5 J/(K·mol of atoms). The lowest gap in the spectrum runs from 294 to 302 cm⁻¹.", "It's calculated as a metal, without LO–TO splitting, so if the real crystal has a gap, the top of each band of modes may be too low.", "The forces are those of its calculated antiferromagnetic order at 0 K.", "The remaining notes are on the crystal's structure and ground state.", "Started from a learned potential's guess instead, DFT relaxes the crystal into another form, with space group Pca2_1 and 13.12 Å³ per atom, which is 50 meV per atom lower, and which the energy above the hull doesn't count.", "The ground state's bands, in r²SCAN, touch or overlap only slightly, and that functional can close a real gap."]}, "run_times": {"this_property": ["Our DFT code, r²SCAN single point, 109 runs (spin-polarised): from 29 s (32 atoms, 128 k-points) to 1.8 min (64 atoms, 64 k-points) on 16 vCPUs (AMD EPYC), summing to 1.9 h.", "phonopy, phonon spectrum and thermal properties from given force constants (16 atoms): 2 s on 4 vCPUs (AMD EPYC).", "phonopy, phonon density of states from given force constants (16 atoms): 2 s on 4 vCPUs (AMD EPYC).", "phonopy, phonon dispersion from given force constants (16 atoms): 2 s on 4 vCPUs (AMD EPYC).", "Together these used 31 vCPU-hours."]}}